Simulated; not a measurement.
{"formula": "ThGeO4", "space_group": "I4_1/a", "property": "band gap", "method": {"name": "HSE06, without phonons or spin–orbit coupling, but for the values that name the coupling", "program": "dft"}, "notes": ["The change that spin–orbit coupling makes to the gap is from HSE06 made self-consistent with it."], "values": {"band_gap_eV": 6.08, "gap_type": "direct", "valence_top_at": "Γ", "conduction_bottom_at": "Γ", "least_direct_gap_eV": 6.08, "band_gap_with_spin_orbit_eV": 6.03, "least_direct_gap_with_spin_orbit_eV": 6.03}, "structure": {"origin_choice": 2, "cell": {"a": 5.152, "c": 11.546}, "sites": [["Th", "4a", 0, 0.25, 0.125], ["Ge", "4b", 0, 0.25, 0.625], ["O", "16f", 0.1486, 0.0044, 0.2962]], "relaxed_in": "r²SCAN", "starting_structure": "a calculated one from the Materials Project"}, "ground_state": {"method": "r²SCAN", "program": "dft", "energy_above_hull_meV_per_atom": 0, "band_gap_eV": 4.88, "band_gap_with_spin_orbit_eV": 4.87, "magnetic_order": "none"}, "notes_on_the_results": {"on_the_method": {"known_error": "In our tests on 19 crystals other than halides to which it gave over 6 eV, HSE06 missed the measured gap, mostly an edge of absorption, by 0.65 eV on average, and was usually too narrow."}}, "run_times": {"this_property": ["HSE06 single point with band energies (12 atoms, 32 k-points, bands at 5 k-points): 10 s on 16 vCPUs (AMD EPYC).", "HSE06 single point (12 atoms, 32 k-points): 9 s on 16 vCPUs (AMD EPYC).", "HSE06+SOC single point (12 atoms, 32 k-points): 50 s on 16 vCPUs (AMD EPYC).", "Together these used 18 vCPU-minutes."]}}